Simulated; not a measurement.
{"formula": "RbDyS2", "space_group": "R-3m", "property": "point defect", "of": {"defect": "Dy on Rb's site"}, "method": {"name": "HSE06 supercell at one k-point, with the atoms held where r²SCAN+rVV10 left them after a search in PBEsol, and corrected for its size, with the 4f electrons of Dy held in the core, as many as Dy³⁺ has", "program": "VASP 6.6.1, with our DFT code for the band gap and the permittivities, and pydefect 0.10.1 for the correction", "known_error": "This sort of defect wasn't checked systematically, but donors' levels deeper than 0.1 eV were 0.3 eV from measured ones on average, and anion vacancies' 0.5 eV; any level at which the 4f shell of Dy gains or loses an electron is missing, and so is any charge that needs one."}, "notes": ["Charges from +2 to 0 were calculated, in a supercell of 48 atoms whose images lie 11.3 Å apart. There, at one mean-value k-point, away from Γ, VASP relaxed nine defect structures with PBEsol, and then, with r²SCAN+rVV10, the best at each charge that the defect held. A relaxation stops, often at its first step in the second functional, once it is predicted to gain under 4 meV more in the first or 8 meV in the second, and that gain is counted. One that runs out of steps may have up to 50 meV left. The size correction (after Kumagai and Oba) uses a static permittivity of 7.3 to 13.0 by axis.", "Only the nearest neighbours are listed, so longer bonds may be left out.", "The remaining notes are on the crystal's structure and ground state.", "Dy is calculated as trivalent, with its 4f electrons held in the core, so their moment and levels are left out. Its PAW file is pslibrary's, regenerated with an added f projector that was set by agreement with VASP.", "The gap in r²SCAN+rVV10 is usually too narrow, but the 4f levels that are left out, above all Pr's and Tb's, can really lie inside a wide gap, and make the real one narrower still."], "caution": "Some of these results are doubtful; see the notes after them.", "values": {"host_band_gap_eV": 3.19, "stable_charges": null, "transition_levels": [{"charges": "+2/+1", "above_valence_band_eV": null, "below_conduction_band_eV": null}, {"charges": "+1/0", "above_valence_band_eV": null, "below_conduction_band_eV": null}]}, "structure": {"cell": {"a": 4.036, "c": 22.828}, "sites": [["Rb", "3a", 0, 0, 0], ["Dy", "3b", 0, 0, 0.5], ["S", "6c", 0, 0, 0.2312]], "relaxed_in": "r²SCAN+rVV10", "starting_structure": "a measured one from the Crystallography Open Database"}, "ground_state": {"method": "r²SCAN+rVV10", "program": "our DFT code", "energy_above_hull_meV_per_atom": 0, "magnetic_order_without_4f_moments": "none"}, "notes_on_the_results": {"notes": ["VASP then ran HSE06 on three of the defect's structures and on the perfect cell, with the atoms held. Those are the states that were stable in r²SCAN or might become so, and the hybrid hasn't tested any other charge. The valence-band top is the perfect cell's highest level, moved by r²SCAN's step from its k-point to the true top, and the gap of 3.2 eV is HSE06's by our DFT code. The 4f electrons of Dy are held in the core, so any band edge, level or trapping that they would bring is left out.", "As the Fermi level rises through the gap, the defect's charge seems to go from +2 to +1, then 0. (+2/+1) isn't settled: at a charge of +1, the study in r²SCAN, with self-interaction taken out, traps its electron, and the hybrid binds it less than that study does, and by under 0.6 eV if at all, on a structure from that study. (+1/0) isn't settled: at a charge of +1, the study in r²SCAN, with self-interaction taken out, traps its electron, and the hybrid binds it less than that study does, and by under 0.6 eV if at all, on a structure from that study. It isn't known whether the defect can turn negative.", "Counting from the valence-band top, the study from r²SCAN+rVV10's energies, in the same gap, has (+2/+1) at 2.69 eV; (+1/0) not settled. That study's energy at a charge of +1 isn't plain r²SCAN's, whose self-interaction tends to spread a carrier. The trapped electron's energy is taken from its orbital, as calculated in the same structure without that carrier.", "At a charge of +2, it has 6 S at 2.90 to 2.94 Å, where Rb had 6 S at 3.30 Å.", "With self-interaction taken out, the study in r²SCAN traps an electron 0.50 eV from the conduction-band bottom, at a charge of +1. Methods can differ by half an eV or more on such a carrier, even on one structure.", "These further numbers aren't settled. A state at a charge of +1 isn't counted, since a carrier is bound less than in r²SCAN with its self-interaction taken out. If it is counted, then by HSE06's own states, at +2 and +1, (+2/+1) lies 0.27 eV below the conduction-band bottom. At a charge of +1 another structure lies 0.08 eV lower, but there a carrier has a wide orbital, which in so small a cell gains too much by exchange with itself.", "HSE06 often makes so wide a gap too narrow, by a few tenths of an eV or, in the widest, by over 2 eV, so levels may lie further from one edge or both than is given, and one just inside the true gap may be missed."]}, "run_times": {"this_property": ["Our DFT code, r²SCAN single point, 2 runs (4 atoms): 5 s (100 k-points) and 6 s (432 k-points) on 4 vCPUs (AMD EPYC).", "Our DFT code, r²SCAN single point with band energies, 3 runs (4 atoms): from 5 s (100 k-points, bands at 8 k-points) to 6 s (196 k-points, bands at 4 k-points) on 4 vCPUs (AMD EPYC), summing to 17 s.", "Our DFT code, HSE06 single point (4 atoms, 100 k-points): 11 s on 16 vCPUs (AMD EPYC).", "Our DFT code, r²SCAN DFPT Γ-point phonons, permittivity and Born charges with their ground state (4 atoms, 100 k-points, 240-point k-mesh for the field's response in a reduced basis, 1,400-point k-mesh for the sum of the electric susceptibility): 2.7 min on 4 vCPUs (AMD EPYC).", "pydefect, finite-size charge corrections, 13 runs: 2 to 3 s each on 4 vCPUs (AMD EPYC), summing to 30 s.", "Its runs, timed or not, include those on the perfect crystal, and the semilocal search for the defect's structures."]}}